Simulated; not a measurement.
{"material": "amorphous SiO₂/largely crystalline HfO₂ with an oxide layer of 75% Sn and 25% Ge", "family": "dipole layers between amorphous silica and largely crystalline hafnia", "design": {"dopant": "Sn", "codopant": "Ge", "share": 25}, "added_cations_1e14_per_cm2": {"Ge": 1.81, "Sn": 5.44}, "method": "Learned potentials made this structure. NEP89 quenched the two films, and PET-MAD relaxed them, and then, with every mass set to 25 u, melted the middle of the stack at 5000 K, held it at 3200 K for 4.5 ps, cooled it to 1400 K in 9 ps and then to 100 K, and relaxed it. r²SCAN at 500 eV (PAW, Γ point, dipole correction) then relaxed it for up to 12 steps, towards 0.12 eV/Å. Atoms tagged 0 stayed where the potentials put them, and those tagged 2 moved as one body. The undoped stacks' and crystalline oxides' values were calculated beforehand in the DFT code, with the same PAW files. A threshold shift is the vacuum step of a blank, which is the same stack with a layer of HfO₂, less this stack's.", "check_against_measurements": "This method missed its check: for six elements, differences between mean shifts were 0.32 V off, where 0.25 was allowed and predicting no change gives 0.44. That supports a large change's direction, and not its size. The other quantities are unchecked. No measured shift was compared for Ge. No measured shift was compared for Sn.", "limits": "There is no silicon channel, gate metal or fixed charge, and the layer was put at the interface by hand. The potentials have no explicit long-range electrostatics. PET-MAD's energies favour large dipoles more than r²SCAN's do, so it probably exaggerates differences between layers. The slab's free faces can set its gap. The melt's height is fixed by an assumed volume for each oxide, which the added thickness mostly repeats.", "note": "This is one small glass. Its step scatters from glass to glass by 0.6 to 1.2 V, depending on the layer, so only the mean of many is a prediction. A state's shares are as the DFT code divides it among the atoms, and another division would give other shares.", "zero_of_the_shifts": "The blank only adds HfO₂ to HfO₂, which should shift nothing, yet its vacuum step lies 0.26 ± 0.05 V from that of the stack with no layer, for an unknown cause. So the zero of these shifts is unsure by about that much, and those from the blank were mostly more negative than the measured ones.", "threshold_shift_of_all_cells_V": {"mean": 0.03, "standard_error": 0.074, "cells": 123, "mean_from_the_stack_with_no_layer": 0.295}, "left_out_of_the_mean_because": "the gap was under 0.2 eV", "r2SCAN": {"vacuum_step_hafnia_less_silica_eV": -1.766, "slab_gap_eV": 0.036, "highest_filled_state_shares": {"O": 0.96, "Si": 0.0, "Hf": 0.04, "Sn": 0.0, "Ge": 0.0}, "lowest_empty_state_shares": {"O": 0.96, "Si": 0.01, "Hf": 0.02, "Sn": 0.01, "Ge": 0.01}, "threshold_shift_V": -0.092, "largest_force_left_eV_per_angstrom": 0.103, "dopants": {"Ge": {"effective_coordination_number": 3.95, "oxygen_bond_angstrom": 1.746, "share_of_its_oxygens_on_Si": 0.25, "share_of_its_oxygens_on_Hf": 0.38}, "Sn": {"effective_coordination_number": 4.28, "oxygen_bond_angstrom": 2.017, "share_of_its_oxygens_on_Si": 0.57, "share_of_its_oxygens_on_Hf": 0.24}}, "Si_O_Si_bridges": 37, "oxygens_on_one_Si": 22, "O_O_bonds": 0}, "structure_from_the_learned_potentials": {"cell_angstrom": [10.5, 10.5, 30.0], "elements": "O O Si O Si O O O O O Si Si O O O O O O O Si O O Si O O O O O Si O O O O Si O Si O Si O O Si O O O Si O O O Si O Si Si Si Si Si O O O O O O O O O Si Si Si Si O Si O Si Hf O O O Hf Hf O O O O O O Hf Hf O O O O O O O O O O O O O O O Hf Hf O O Hf Hf O O Hf Hf O O O Hf O O Hf Hf Hf O Hf O O O O O Hf O O Hf Hf O Hf O O O O Hf Hf O O Hf Hf O Sn O O Ge Ge O O Sn Sn O O O Sn O Sn O O O Sn O O O O", "tags": "000100110111100000111011001101010000010101100100101111111100111110000000112212212121222121111221222222112111122221221122112121122211211112121112111111111111111111111111", "positions_angstrom": [[3.497, 2.172, 6.595], [4.709, 10.22, 8.922], [0.591, 2.062, 8.957], [7.406, 2.573, 9.5], [2.102, 1.363, 6.605], [1.678, 7.81, 5.497], [0.845, 2.031, 10.548], [3.683, 5.54, 10.277], [9.574, 1.588, 8.613], [8.37, 0.709, 10.984], [6.848, 3.966, 10.05], [8.845, 5.588, 11.924], [5.528, 3.875, 10.99], [1.025, 2.388, 5.94], [9.637, 4.157, 6.688], [4.038, 8.484, 6.149], [7.383, 0.137, 8.564], [5.687, 0.768, 6.755], [4.839, 7.851, 11.069], [4.088, 4.495, 11.44], [9.791, 6.404, 10.865], [10.448, 8.305, 9.23], [4.643, 0.996, 9.922], [8.019, 4.59, 10.955], [1.365, 6.654, 7.878], [8.922, 6.267, 8.309], [7.845, 7.967, 9.981], [2.343, 7.827, 10.153], [2.509, 8.99, 6.255], [6.373, 2.362, 18.675], [2.26, 10.498, 5.73], [3.216, 0.984, 10.624], [4.19, 7.248, 8.526], [8.236, 1.189, 9.432], [9.948, 6.637, 5.962], [6.011, 10.142, 7.896], [7.526, 5.428, 6.268], [3.801, 7.116, 10.068], [5.747, 3.474, 6.67], [5.609, 9.112, 16.254], [4.978, 2.168, 7.21], [8.422, 0.658, 16.949], [1.953, 1.442, 12.921], [4.911, 2.234, 8.853], [9.001, 5.64, 6.817], [7.154, 9.501, 12.522], [5.216, 6.1, 6.63], [1.629, 1.094, 8.154], [9.573, 1.237, 15.918], [0.963, 3.523, 8.317], [4.187, 9.831, 16.383], [9.24, 7.242, 9.576], [6.327, 2.631, 14.155], [2.214, 1.969, 11.434], [1.711, 6.579, 19.629], [4.106, 5.346, 12.774], [7.805, 6.665, 12.61], [3.048, 8.851, 17.049], [6.573, 4.87, 8.723], [2.074, 9.091, 7.808], [7.11, 1.39, 13.354], [5.768, 0.826, 11.073], [8.153, 8.362, 15.179], [9.122, 2.454, 15.024], [7.074, 0.552, 12.002], [6.244, 4.941, 7.116], [4.938, 7.596, 7.158], [1.471, 7.997, 8.803], [6.199, 8.6, 7.43], [1.042, 6.544, 6.279], [1.518, 5.007, 5.995], [0.704, 3.779, 6.715], [8.032, 1.186, 19.047], [2.9, 1.516, 19.404], [6.42, 6.498, 22.688], [9.92, 3.975, 22.498], [6.331, 3.737, 20.385], [8.17, 5.382, 22.98], [8.166, 9.262, 24.433], [8.344, 7.915, 20.456], [6.42, 3.973, 22.496], [4.724, 2.524, 20.683], [2.92, 6.497, 22.689], [8.24, 10.455, 20.773], [4.669, 5.383, 22.98], [1.168, 0.135, 22.965], [8.173, 6.823, 24.5], [9.93, 10.046, 18.588], [9.919, 1.254, 22.68], [1.026, 2.708, 20.65], [4.256, 0.625, 17.338], [3.62, 10.374, 14.931], [8.046, 2.646, 20.589], [4.667, 9.262, 24.437], [4.67, 6.822, 24.503], [2.098, 6.12, 18.065], [6.417, 9.226, 22.484], [4.668, 4.009, 24.449], [9.92, 6.5, 22.678], [4.668, 1.567, 24.494], [9.92, 9.229, 22.482], [6.42, 7.972, 24.07], [8.072, 6.345, 19.184], [4.883, 10.255, 20.794], [2.92, 9.223, 22.483], [8.785, 4.405, 14.898], [9.785, 3.809, 20.296], [0.904, 0.034, 20.741], [4.597, 4.563, 15.394], [1.169, 5.383, 22.978], [9.92, 7.97, 24.065], [1.17, 4.009, 24.45], [1.169, 1.566, 24.496], [4.181, 4.165, 18.491], [2.92, 7.972, 24.07], [2.919, 1.25, 22.678], [1.596, 3.329, 18.328], [4.838, 1.005, 19.197], [9.92, 2.716, 24.078], [6.419, 2.715, 24.076], [0.49, 7.601, 19.676], [9.998, 9.109, 20.408], [8.168, 4.008, 24.452], [8.068, 5.159, 20.925], [2.918, 3.973, 22.494], [5.129, 6.39, 17.128], [9.702, 2.31, 18.868], [4.668, 0.134, 22.964], [1.165, 6.822, 24.5], [6.419, 1.25, 22.682], [0.947, 1.31, 19.116], [2.95, 3.483, 20.173], [8.169, 1.567, 24.498], [4.521, 6.193, 19.052], [9.614, 5.187, 18.891], [0.004, 4.494, 16.061], [7.406, 5.366, 16.123], [1.168, 9.261, 24.436], [5.722, 4.184, 16.944], [8.169, 0.136, 22.964], [6.544, 10.259, 18.827], [6.005, 7.349, 19.664], [6.538, 9.069, 20.415], [2.919, 2.716, 24.074], [9.64, 5.025, 13.186], [3.217, 1.702, 14.426], [7.939, 7.764, 17.657], [4.804, 2.45, 13.567], [1.135, 3.338, 16.658], [4.242, 5.925, 14.409], [5.56, 7.064, 14.282], [6.615, 4.981, 18.761], [1.975, 7.326, 16.494], [6.546, 7.368, 16.03], [1.423, 5.264, 20.597], [2.678, 6.626, 14.82], [7.166, 3.932, 13.737], [6.687, 7.856, 11.589], [4.664, 5.09, 20.839], [9.186, 9.111, 16.836], [0.151, 7.901, 16.187], [9.916, 10.328, 15.151], [2.911, 3.413, 11.449], [9.436, 8.84, 13.673], [6.305, 2.601, 15.791], [0.47, 1.603, 16.74], [2.41, 3.091, 15.497], [3.128, 7.258, 19.992]]}, "structure_after_r2SCAN": {"cell_angstrom": [10.5, 10.5, 30.0], "elements": "O O Si O Si O O O O O Si Si O O O O O O O Si O O Si O O O O O Si O O O O Si O Si O Si O O Si O O O Si O O O Si O Si Si Si Si Si O O O O O O O O O Si Si Si Si O Si O Si Hf O O O Hf Hf O O O O O O Hf Hf O O O O O O O O O O O O O O O Hf Hf O O Hf Hf O O Hf Hf O O O Hf O O Hf Hf Hf O Hf O O O O O Hf O O Hf Hf O Hf O O O O Hf Hf O O Hf Hf O Sn O O Ge Ge O O Sn Sn O O O Sn O Sn O O O Sn O O O O", "tags": "000100110111100000111011001101010000010101100100101111111100111110000000112212212121222121111221222222112111122221221122112121122211211112121112111111111111111111111111", "positions_angstrom": [[3.497, 2.172, 6.595], [4.709, 10.22, 8.922], [0.591, 2.062, 8.957], [7.415, 2.568, 9.533], [2.102, 1.363, 6.605], [1.678, 7.81, 5.497], [0.849, 2.042, 10.552], [3.663, 5.536, 10.282], [9.574, 1.588, 8.613], [8.396, 0.672, 10.97], [6.845, 3.967, 10.041], [8.88, 5.595, 11.884], [5.52, 3.838, 10.965], [1.025, 2.388, 5.94], [9.637, 4.157, 6.688], [4.038, 8.484, 6.149], [7.383, 0.137, 8.564], [5.687, 0.768, 6.755], [4.845, 7.81, 11.085], [4.102, 4.485, 11.415], [9.82, 6.389, 10.826], [10.448, 8.305, 9.23], [4.649, 0.998, 9.914], [7.989, 4.612, 10.97], [1.365, 6.654, 7.878], [8.922, 6.267, 8.309], [7.852, 7.963, 9.983], [2.343, 7.828, 10.156], [2.509, 8.99, 6.255], [6.572, 2.394, 18.543], [2.26, 10.498, 5.73], [3.234, 1.006, 10.642], [4.19, 7.248, 8.526], [8.236, 1.189, 9.432], [9.948, 6.637, 5.962], [6.011, 10.142, 7.896], [7.526, 5.428, 6.268], [3.794, 7.114, 10.062], [5.747, 3.474, 6.67], [5.704, 9.072, 16.183], [4.978, 2.168, 7.21], [8.61, 0.67, 16.852], [1.946, 1.43, 12.923], [4.911, 2.234, 8.853], [9.001, 5.64, 6.817], [7.15, 9.476, 12.504], [5.216, 6.1, 6.63], [1.629, 1.094, 8.154], [9.745, 1.219, 15.786], [0.963, 3.523, 8.317], [4.269, 9.776, 16.29], [9.249, 7.245, 9.556], [6.408, 2.585, 14.111], [2.213, 1.979, 11.432], [1.813, 6.502, 19.464], [4.246, 5.319, 12.758], [7.878, 6.687, 12.613], [3.15, 8.793, 16.972], [6.573, 4.87, 8.723], [2.074, 9.091, 7.808], [7.193, 1.374, 13.307], [5.778, 0.815, 11.069], [8.262, 8.395, 15.095], [9.267, 2.434, 14.903], [7.094, 0.518, 11.961], [6.244, 4.941, 7.116], [4.938, 7.596, 7.158], [1.471, 7.997, 8.803], [6.199, 8.6, 7.43], [1.042, 6.544, 6.279], [1.518, 5.007, 5.995], [0.704, 3.779, 6.715], [8.247, 1.191, 18.93], [3.118, 1.508, 19.285], [6.651, 6.483, 22.585], [10.151, 3.96, 22.395], [6.564, 3.728, 20.307], [8.4, 5.368, 22.877], [8.396, 9.247, 24.33], [8.533, 7.899, 20.368], [6.65, 3.959, 22.393], [4.951, 2.512, 20.581], [3.15, 6.482, 22.586], [8.476, 10.444, 20.653], [4.9, 5.369, 22.877], [1.399, 0.12, 22.862], [8.403, 6.808, 24.397], [10.143, 10.016, 18.469], [10.149, 1.24, 22.577], [1.254, 2.659, 20.552], [4.41, 0.573, 17.248], [3.668, 10.318, 14.863], [8.259, 2.621, 20.468], [4.898, 9.248, 24.334], [4.9, 6.807, 24.4], [2.133, 6.03, 17.908], [6.647, 9.211, 22.381], [4.898, 3.994, 24.346], [10.15, 6.485, 22.575], [4.898, 1.552, 24.391], [10.15, 9.214, 22.379], [6.651, 7.958, 23.967], [8.304, 6.334, 19.098], [5.096, 10.252, 20.683], [3.15, 9.209, 22.38], [8.944, 4.381, 14.829], [10.009, 3.79, 20.203], [1.131, -0.007, 20.629], [4.756, 4.578, 15.406], [1.399, 5.368, 22.876], [10.15, 7.956, 23.962], [1.401, 3.994, 24.348], [1.399, 1.552, 24.393], [4.331, 4.172, 18.414], [3.15, 7.957, 23.968], [3.149, 1.235, 22.575], [1.803, 3.286, 18.224], [5.06, 1.0, 19.108], [10.15, 2.701, 23.975], [6.65, 2.701, 23.973], [0.586, 7.52, 19.548], [10.187, 9.09, 20.306], [8.398, 3.994, 24.349], [8.3, 5.141, 20.816], [3.148, 3.958, 22.392], [5.292, 6.351, 17.04], [9.945, 2.291, 18.77], [4.898, 0.119, 22.861], [1.395, 6.807, 24.397], [6.649, 1.235, 22.579], [1.164, 1.255, 19.025], [3.163, 3.459, 20.125], [8.399, 1.552, 24.395], [4.715, 6.22, 19.007], [9.803, 5.124, 18.764], [0.164, 4.49, 15.966], [7.571, 5.335, 16.061], [1.398, 9.247, 24.333], [5.938, 4.149, 16.93], [8.4, 0.122, 22.862], [6.76, 10.277, 18.723], [6.179, 7.384, 19.553], [6.769, 9.081, 20.315], [3.15, 2.701, 23.971], [9.708, 5.003, 13.118], [3.269, 1.645, 14.356], [8.103, 7.756, 17.571], [4.875, 2.418, 13.58], [1.284, 3.326, 16.558], [4.365, 5.911, 14.367], [5.666, 7.07, 14.252], [6.804, 4.999, 18.7], [2.056, 7.28, 16.39], [6.722, 7.35, 15.959], [1.587, 5.21, 20.483], [2.788, 6.565, 14.751], [7.218, 3.927, 13.733], [6.698, 7.818, 11.572], [4.877, 5.088, 20.737], [9.341, 9.115, 16.726], [0.256, 7.873, 16.094], [10.068, 10.306, 15.032], [2.911, 3.421, 11.519], [9.474, 8.878, 13.513], [6.456, 2.569, 15.748], [0.648, 1.594, 16.592], [2.623, 3.087, 15.471], [3.219, 7.211, 19.819]]}, "run_times": ["melt and quench of 2 cells with the learned potential PET-MAD, 64 runs (168 atoms): 3,478 to 8,667 s each on 4 vCPUs (AMD EPYC).", "r²SCAN relaxation, 128 runs (168 atoms): 98 to 833 s each on 16 vCPUs (AMD EPYC, Intel Xeon).", "HSE06 single point, 4 runs (168 atoms): 520 to 907 s each on 16 vCPUs (AMD EPYC, Intel Xeon)."]}